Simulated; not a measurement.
{"formula": "K2AgIn3Se6", "space_group": "C2/c", "property": "the gap, split-off energies, and Rashba and valley splittings of an insulator", "method": {"name": "a study of the band edges with spin–orbit coupling, starting from the crystal as relaxed in r²SCAN+rVV10", "program": "dft", "settings": {"functional": "r2SCAN"}, "run_in": "r²SCAN with spin–orbit coupling", "as_run": ["The DFT code calculated the crystal again in r²SCAN with spin–orbit coupling, self-consistently and with no atom moved."], "in_general": "The DFT code finds the band edges self-consistently with spin–orbit coupling, on the ground state's structure. A Rashba or other linear coefficient is half the slope at which the spins' branches part, from where time reversal joins them. In r²SCAN, split-off energies lie typically 5% under the measurements in Carrier and Wei (arXiv:cond-mat/0403409). One giant Rashba splitting matches Sakano's photoemission (arXiv:1205.3005). The gaps are too narrow. The DFT code gives the levels and spins. Our own scripts take their differences and slopes, and take the crystal field out of a split-off energy by Hopfield's model."}, "notes": ["The DFT code calculated the crystal again in r²SCAN with spin–orbit coupling, self-consistently and with no atom moved.", "The crystal has an inversion, which with time reversal keeps every level twofold, so no band's spins are split."], "structure": {"cell": {"a": 11.674, "b": 11.668, "c": 21.268, "beta": 98.1}, "sites": [["K", "8f", 0.07, 0.1775, 0.0837], ["K", "8f", 0.1545, 0.4504, 0.4163], ["Ag", "4e", 0, 0.0628, 0.25], ["Ag", "4e", 0, 0.5667, 0.25], ["In", "8f", 0.0355, 0.1845, 0.8901], ["In", "8f", 0.2132, 0.4364, 0.6107], ["In", "8f", 0.247, 0.186, 0.75], ["Se", "8f", 0.046, 0.3345, 0.5375], ["Se", "8f", 0.0995, 0.4258, 0.1743], ["Se", "8f", 0.118, 0.0531, 0.6736], ["Se", "8f", 0.1396, 0.2018, 0.3262], ["Se", "8f", 0.1565, 0.0363, 0.9628], ["Se", "8f", 0.1563, 0.317, 0.8267]], "relaxed_in": "r²SCAN+rVV10", "starting_structure": "a calculated one from the Materials Project"}, "values": {"band_gap_with_spin–orbit_coupling_in_r²SCAN_in_eV": 1.54, "split-off_energy_of_the_valence_edge_in_r²SCAN_in_eV": null, "spin_splitting_at_the_valence_edge_in_r²SCAN_in_meV": 0, "linear_coefficient_of_the_valence_edge's_spin_splitting_in_r²SCAN_in_eV_Å": 0, "share_of_Rashba's_pattern_in_the_valence_edge's_spins_in_r²SCAN_in_%": 0, "share_of_the_valence_edge's_spins_on_one_axis_in_r²SCAN_in_%": null, "overall_share_of_the_valence_edge's_spins_on_one_axis_in_r²SCAN_in_%": null, "split-off_energy_of_the_conduction_edge_in_r²SCAN_in_eV": null, "spin_splitting_at_the_conduction_edge_in_r²SCAN_in_meV": 0, "linear_coefficient_of_the_conduction_edge's_spin_splitting_in_r²SCAN_in_eV_Å": 0, "share_of_Rashba's_pattern_in_the_conduction_edge's_spins_in_r²SCAN_in_%": 0, "share_of_the_conduction_edge's_spins_on_one_axis_in_r²SCAN_in_%": null, "overall_share_of_the_conduction_edge's_spins_on_one_axis_in_r²SCAN_in_%": null, "valley_splitting_of_the_valence_edge_in_r²SCAN_in_meV": 0}, "notes_on_the_results": {"notes": ["Band gap with the coupling: 1.54 eV, direct, at Γ, against 1.62 eV without it.", "Without the coupling, neither edge is a threefold level that lies clear of the other bands, so no split-off energy is given."]}, "run_times": {"this_calculation": ["r²SCAN single point, 2 runs (48 atoms): 12 s (9 k-points) and 53 s (36 k-points) on 16 vCPUs.", "r²SCAN single point with band energies, 2 runs (48 atoms, 9 k-points): 17 s (bands at 5 k-points) and 55 s (bands at 40 k-points) on 16 vCPUs.", "r²SCAN+SOC single point with band energies (48 atoms, 9 k-points, with a search for the band edges over many further k-points): 87 s on 16 vCPUs (AMD EPYC).", "Together these used 60 vCPU-minutes."]}}